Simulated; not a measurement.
{"formula": "HfRh3B", "space_group": "Pm-3m", "property": "surface energy and work function", "of": {"face": "(1 1 0)", "terminations": ["HfRhB, with 2 Rh at 1.45 Å beneath it as cut", "2 Rh, with HfRhB at 1.45 Å beneath it as cut"]}, "method": {"name": "r²SCAN on a slab", "program": "dft", "known_error": "In our r²SCAN tests, work functions were 0.2 eV too low on average and up to 0.7 (37 faces of 16 crystals), and five elements' mean surface energies within 21% of measurement; compounds' are untested."}, "notes": ["The surface stress is rough: in our test on one face of a metal, it went from 0.8 to 1.9 N/m with the mesh and the thickness.", "The cut breaks 25.3 Hf–Rh (2.90 Å), 25.3 Rh–Rh (2.90 Å) and 8.4 Rh–B (2.05 Å) bonds per nm², for the two new faces together.", "The slab's two sides differ, so its energy and stress are their means, and any pair of numbers is in the order of the terminations.", "The slab is bare and stoichiometric. A learned potential (PET-OMat) chose its cut and starting positions, from which r²SCAN relaxed it, with its middle held. A reconstruction may have been missed, and no other thickness was tried.", "The values leave out spin–orbit coupling."], "caution": "The crystal's structure or ground state is in some doubt; see the notes after the results.", "structure": {"cell": {"a": 4.096}, "sites": [["Hf", "1a", 0, 0, 0], ["Rh", "3c", 0, 0.5, 0.5], ["B", "1b", 0.5, 0.5, 0.5]], "relaxed_in": "r²SCAN", "starting_structure": "a calculated one from the Materials Project", "slab": {"atoms": 25, "thickness_A": 14.5, "surface_cell": {"a": 4.1, "b": 5.79, "gamma": 90.0}}}, "values": {"mean_surface_energy_J_per_m2": 2.51, "work_function_eV": [4.15, 3.95], "mean_tensile_surface_stress_averaged_over_directions_N_per_m": 2.1, "outer_atoms_move_out_from_slab_middle_A": [{"Hf": -0.29, "Rh": -0.16, "B": 0.23}, {"Rh": -0.17}]}, "ground_state": {"method": "r²SCAN", "program": "dft", "energy_above_hull_meV_per_atom": 43, "magnetic_order": "none"}, "notes_on_the_results": {"notes": ["Another cut of this face gives 2.35 J/m².", "The remaining notes are on the crystal's structure and ground state.", "The ground state's bands, in r²SCAN, touch or overlap only slightly, and that functional can close a real gap."]}, "run_times": {"this_property": ["The learned potential PET-OMat, first guess at the structure, which DFT may not use (5 atoms): 7 s on 4 vCPUs (AMD EPYC).", "The learned potential PET-OMat, screening and relaxations of candidate slabs, 3 runs (at most 112 atoms): from 32 s (1 face) to 3.0 min (7 faces) on 16 vCPUs, summing to 4.2 min.", "r²SCAN relaxation in a fixed cell (20 atoms, 81 k-points, cell with vacuum, 5 steps): 43 s on 4 vCPUs (Intel Xeon).", "r²SCAN relaxation in a fixed cell (40 atoms, 45 k-points, cell with vacuum, 5 steps): 5 s on one H100 GPU.", "r²SCAN relaxation in a fixed cell, 4 runs (cell with vacuum): from 28 s (25 atoms, 63 k-points, 5 steps) to 81 s (60 atoms, 28 k-points, 6 steps) on 16 vCPUs (AMD EPYC), summing to 3.7 min.", "r²SCAN single point, 7 runs: from 19 s (5 atoms, 3,136 k-points) to 9.4 min (10 atoms, 1,680 k-points) on 4 vCPUs, summing to 13 min.", "r²SCAN single point, 5 runs (cell with vacuum): from 36 s (30 atoms, 100 k-points) to 1.9 min (60 atoms, 60 k-points) on 16 vCPUs, summing to 6.7 min.", "Together these used 4.8 vCPU-hours and 5 s of an H100.", "These runs were for 6 cuts of its faces together."]}}